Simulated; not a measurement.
{"formula": "FePd6Ag", "space_group": "P4/mmm", "property": "orbital make-up of the electronic states", "method": {"name": "r²SCAN, with Löwdin's projections of the states", "program": "our DFT code", "known_error": "In our tests on 61 crystals, our DFT code and VASP agreed within 0.05 eV on a centre and 1 point on a share nine times in ten, but another choice of orbitals often changes a share by 10 to 60% of itself, and typically moves a centre by 0.1 eV, or by 0.3 for an early metal's d and 0.7 for a metal's p."}, "notes": ["Our DFT code projects the states on free atoms' orbitals, made orthogonal by Löwdin's method, and our own script averages over energy, so counts and shares are approximate.", "A shell's centre is the mean energy of the middle 80% of its filled states, over all its element's atoms, and its marks are the means around their 10% and 90% points. Its count includes its share of the bonds, so a formally empty shell has one too.", "Energies are from the Fermi level, and states are counted down to −12 eV. A shell may have gaps between its marks, so its centre is a mean and needn't be a level. Weight in a distant band can pull a mark far out, and the centre too.", "Densities of states are of both spins, and are converged to about 5%, except beside narrow peaks and in dips. Those at the Fermi level are averaged over about 0.1 eV, so beside a steep edge they take in its tail.", "The rest of the states lies in shells that aren't named, such as most elements' outer s, or in no orbital, as between the atoms. Most metals' empty p shells aren't projected on, so their neighbours' counts and shares take in part of that weight.", "The remaining notes are on the crystal's structure and ground state.", "r²SCAN puts the magnetic metals Cr, Fe and Co too low in energy beside many of their compounds, so one that has been made can seem unstable, most of all where that element is among its competing phases.", "r²SCAN can give a metal moments that are too large, or that the real one lacks, and can choose the wrong order."], "structure": {"cell": {"a": 3.917, "c": 7.78}, "sites": [["Fe", "1a", 0, 0, 0], ["Pd", "1c", 0.5, 0.5, 0], ["Pd", "1d", 0.5, 0.5, 0.5], ["Pd", "4i", 0, 0.5, 0.2383], ["Ag", "1b", 0, 0, 0.5]], "relaxed_in": "r²SCAN", "starting_structure": "a calculated one from the Alexandria database"}, "values": {"filled_shells": {"Fe 3d": {"electrons_per_atom": 6.3, "centre_eV": -3.99, "lower_mark_eV": -5.4, "upper_mark_eV": -1.2}, "Pd 4d": {"electrons_per_atom": 9.3, "centre_eV": -2.63, "lower_mark_eV": -4.8, "upper_mark_eV": -0.8}, "Ag 4d": {"electrons_per_atom": 9.8, "centre_eV": -4.35, "lower_mark_eV": -5.4, "upper_mark_eV": -2.0}}, "states_at_the_fermi_level_per_eV_per_atom": 0.8, "mean_states_per_eV_per_atom_in_ranges_from_the_fermi_level": {"−1.5 to 0 eV": 1.49, "−0.3 to 0 eV": 0.97, "0 to 0.3 eV": 0.67, "0 to 1.5 eV": 0.61}, "shares_at_the_fermi_level_percent": {"Pd 4d": 74, "Fe 3d": 9, "Ag 4d": 2, "the rest": 15}, "states_at_the_fermi_level_per_eV_per_atom_of_its_element": {"Fe 3d": 0.59, "Pd 4d": 0.79, "Ag 4d": 0.11}}, "ground_state": {"method": "r²SCAN", "program": "our DFT code", "energy_above_hull_meV_per_atom": 21, "magnetic_order": "ferromagnetic"}, "notes_on_the_results": {"notes": ["Within 1.5 eV of the Fermi level the density of states, per eV and atom and averaged over about 0.1 eV, is highest (2.55) at −1.30 eV. Within 1.5 eV of the Fermi level it is lowest (0.31) at the upper end of that range."]}, "run_times": {"this_property": ["Our DFT code, r²SCAN single point with density of states (8 atoms, 405 k-points, 2,601-point k-mesh for the density of states, spin-polarised): 29 s on 16 vCPUs (AMD EPYC)."]}}